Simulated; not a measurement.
{"material": "amorphous SiO₂/largely crystalline HfO₂ with an oxide layer of Hg", "family": "dipole layers between amorphous silica and largely crystalline hafnia", "design": {"dopant": "Hg", "codopant": null, "share": 50}, "added_cations_1e14_per_cm2": {"Hg": 7.26}, "method": "Learned potentials made this structure. NEP89 quenched the two films, and PET-MAD relaxed them, and then, with every mass set to 25 u, melted the middle of the stack at 5000 K, held it at 3200 K for 4.5 ps, cooled it to 1400 K in 9 ps and then to 100 K, and relaxed it. r²SCAN at 500 eV (PAW, Γ point, dipole correction) then relaxed it for up to 12 steps, towards 0.12 eV/Å. Atoms tagged 0 stayed where the potentials put them, and those tagged 2 moved as one body. The undoped stacks' and crystalline oxides' values were calculated beforehand in the DFT code, with the same PAW files. A threshold shift is the vacuum step of a blank, which is the same stack with a layer of HfO₂, less this stack's.", "check_against_measurements": "This method missed its check: for six elements, differences between mean shifts were 0.32 V off, where 0.25 was allowed and predicting no change gives 0.44. That supports a large change's direction, and not its size. The other quantities are unchecked. No measured shift was compared for Hg.", "limits": "There is no silicon channel, gate metal or fixed charge, and the layer was put at the interface by hand. The potentials have no explicit long-range electrostatics. PET-MAD's energies favour large dipoles more than r²SCAN's do, so it probably exaggerates differences between layers. The slab's free faces can set its gap. The melt's height is fixed by an assumed volume for each oxide, which the added thickness mostly repeats.", "note": "This is one small glass. Its step scatters from glass to glass by 0.6 to 1.2 V, depending on the layer, so only the mean of many is a prediction. A state's shares are as the DFT code divides it among the atoms, and another division would give other shares.", "zero_of_the_shifts": "The blank only adds HfO₂ to HfO₂, which should shift nothing, yet its vacuum step lies 0.26 ± 0.05 V from that of the stack with no layer, for an unknown cause. So the zero of these shifts is unsure by about that much, and those from the blank were mostly more negative than the measured ones.", "left_out_of_the_mean_because": "the gap was under 0.2 eV", "r2SCAN": {"vacuum_step_hafnia_less_silica_eV": -0.022, "slab_gap_eV": 0.028, "highest_filled_state_shares": {"O": 0.83, "Si": 0.0, "Hf": 0.03, "Hg": 0.14}, "lowest_empty_state_shares": {"O": 0.69, "Si": 0.0, "Hf": 0.02, "Hg": 0.28}, "threshold_shift_V": -1.08, "largest_force_left_eV_per_angstrom": 0.221, "dopants": {"Hg": {"effective_coordination_number": 2.37, "oxygen_bond_angstrom": 2.157, "share_of_its_oxygens_on_Si": 0.36, "share_of_its_oxygens_on_Hf": 0.45}}, "Si_O_Si_bridges": 47, "oxygens_on_one_Si": 2, "O_O_bonds": 0}, "structure_from_the_learned_potentials": {"cell_angstrom": [10.5, 10.5, 29.0], "elements": "O Si O Si O O Si Si O Si O Si O O O O Si O O O O Si Si O O O Si O O O O O Si O O O O Si O O O O Si O O Si Si Si O O O Si O O Si O O O O O O Si Si O O O O O Si Si Si Si O O O O O Hf O Hf O Hf O O O O Hf O O O Hf O O O Hf Hf O O O O O Hf O O O Hf O O O O O Hf Hf Hf Hf Hf Hf O O Hf O O O O Hf Hf O Hf O O Hf O Hf O O O O Hf Hf Hf O O O O Hg O O O Hg Hg Hg O Hg Hg O O Hg O O Hg", "tags": "1100011110000011101010000110011010101000100101000000110010011111111111001212111211112212122112111112212212221221121221222122121222221111221212111111111111111111", "positions_angstrom": [[8.982, 1.884, 15.234], [6.849, 2.303, 11.247], [5.775, 4.204, 5.523], [0.482, 7.724, 6.166], [7.397, 4.171, 7.533], [2.821, 3.817, 9.993], [5.717, 10.186, 10.976], [2.488, 8.429, 12.628], [6.737, 3.634, 12.208], [7.151, 4.893, 6.086], [1.87, 5.605, 8.402], [2.647, 4.184, 8.412], [4.549, 8.046, 6.424], [10.038, 4.964, 7.398], [6.918, 2.612, 9.643], [9.133, 5.429, 14.869], [6.285, 6.643, 9.776], [0.224, 9.252, 5.622], [7.552, 7.677, 9.708], [6.677, 8.81, 7.537], [5.662, 1.215, 11.537], [1.114, 0.074, 6.074], [10.056, 5.0, 5.766], [2.691, 8.866, 8.327], [0.391, 0.531, 7.443], [1.097, 4.614, 11.899], [2.54, 3.822, 11.625], [0.072, 7.45, 7.742], [1.223, 1.496, 5.293], [10.226, 5.82, 9.924], [0.263, 1.09, 12.122], [8.544, 4.627, 5.262], [2.843, 9.352, 9.881], [0.797, 4.043, 5.286], [2.522, 2.219, 12.01], [3.434, 2.932, 5.578], [6.896, 10.182, 9.858], [5.918, 7.465, 7.055], [4.088, 4.281, 7.676], [10.306, 6.548, 5.284], [2.442, 10.106, 12.777], [8.363, 1.619, 7.628], [0.286, 5.98, 8.422], [9.79, 3.305, 10.724], [2.669, 10.062, 6.128], [7.254, 5.168, 11.951], [9.507, 0.617, 8.25], [7.537, 9.067, 8.883], [5.611, 6.534, 8.348], [2.092, 7.518, 6.114], [8.942, 9.605, 8.355], [4.738, 3.371, 6.48], [8.194, 1.535, 11.746], [9.857, 1.014, 9.738], [7.131, 2.637, 8.017], [1.788, 3.089, 7.54], [8.875, 5.312, 12.103], [5.706, 2.26, 7.25], [6.842, 6.506, 6.118], [7.361, 5.438, 18.097], [4.379, 9.787, 10.175], [9.664, 1.746, 11.133], [5.379, 7.573, 12.274], [3.635, 4.528, 12.554], [6.913, 5.309, 10.369], [2.374, 8.232, 10.983], [5.089, 7.134, 10.741], [1.994, 0.199, 10.263], [1.835, 0.777, 11.791], [10.144, 4.804, 11.198], [1.808, 2.898, 5.902], [3.081, 8.616, 6.762], [0.396, 8.193, 18.028], [2.052, 8.971, 23.734], [9.052, 2.697, 19.953], [5.552, 8.969, 23.73], [5.534, 7.932, 19.814], [0.35, 6.808, 19.558], [9.075, 7.885, 19.762], [3.803, 2.571, 23.296], [0.268, 0.195, 18.154], [3.809, 1.604, 19.578], [7.372, 0.195, 18.111], [2.149, 4.076, 16.105], [3.805, 4.041, 21.905], [7.304, 4.04, 21.914], [5.536, 4.143, 18.311], [2.061, 6.528, 23.678], [2.087, 7.947, 19.845], [0.302, 4.044, 21.917], [7.302, 2.567, 23.3], [1.829, 10.061, 16.118], [5.598, 0.142, 20.04], [9.052, 6.527, 23.685], [3.802, 6.83, 19.539], [0.285, 1.565, 19.594], [3.828, 2.968, 18.034], [7.263, 8.211, 18.04], [2.046, 5.401, 20.024], [2.056, 3.72, 23.726], [7.306, 1.314, 21.714], [5.587, 9.414, 18.334], [3.81, 6.569, 21.72], [0.294, 1.318, 21.719], [0.253, 5.423, 18.1], [5.555, 5.158, 22.202], [0.3, 9.289, 21.92], [7.305, 6.567, 21.723], [5.577, 2.678, 19.801], [3.801, 9.289, 21.913], [9.05, 3.718, 23.734], [9.057, 4.13, 18.524], [2.086, 4.136, 18.248], [3.804, 7.82, 23.307], [2.044, 9.43, 18.371], [0.302, 7.822, 23.314], [9.052, 5.159, 22.21], [2.027, 0.153, 20.064], [5.553, 1.275, 23.666], [7.302, 7.819, 23.31], [3.801, 1.314, 21.714], [9.051, 0.141, 20.063], [7.304, 9.286, 21.916], [5.554, 6.525, 23.68], [9.069, 9.316, 18.258], [0.301, 2.571, 23.304], [2.038, 2.679, 19.758], [5.553, 10.403, 22.197], [0.304, 6.57, 21.728], [9.05, 8.97, 23.738], [2.051, 10.406, 22.203], [5.55, 3.717, 23.727], [7.288, 6.822, 19.554], [3.804, 5.449, 18.101], [3.799, 8.267, 17.974], [9.055, 5.392, 20.107], [2.05, 1.279, 23.671], [9.05, 10.407, 22.204], [7.327, 1.548, 19.58], [2.055, 5.16, 22.204], [0.212, 2.95, 18.017], [9.048, 1.276, 23.677], [9.174, 9.25, 16.17], [5.567, 5.395, 20.027], [0.2, 0.911, 15.772], [1.382, 7.722, 13.525], [3.979, 7.808, 13.059], [5.533, 4.165, 16.102], [3.805, 10.184, 15.651], [7.409, 0.633, 15.63], [0.368, 4.643, 15.419], [5.761, 9.922, 16.101], [4.035, 4.298, 14.606], [7.405, 4.676, 15.493], [6.039, 9.083, 12.149], [6.439, 6.377, 12.776], [10.496, 8.381, 14.926], [3.807, 0.225, 18.164], [7.37, 2.971, 18.038], [9.171, 8.695, 12.184]]}, "structure_after_r2SCAN": {"cell_angstrom": [10.5, 10.5, 29.0], "elements": "O Si O Si O O Si Si O Si O Si O O O O Si O O O O Si Si O O O Si O O O O O Si O O O O Si O O O O Si O O Si Si Si O O O Si O O Si O O O O O O Si Si O O O O O Si Si Si Si O O O O O Hf O Hf O Hf O O O O Hf O O O Hf O O O Hf Hf O O O O O Hf O O O Hf O O O O O Hf Hf Hf Hf Hf Hf O O Hf O O O O Hf Hf O Hf O O Hf O Hf O O O O Hf Hf Hf O O O O Hg O O O Hg Hg Hg O Hg Hg O O Hg O O Hg", "tags": "1100011110000011101010000110011010101000100101000000110010011111111111001212111211112212122112111112212212221221121221222122121222221111221212111111111111111111", "positions_angstrom": [[9.439, 3.039, 14.58], [6.893, 2.289, 11.239], [5.775, 4.204, 5.523], [0.482, 7.724, 6.166], [7.397, 4.171, 7.533], [2.803, 3.817, 9.973], [5.76, 10.202, 10.947], [2.644, 8.619, 12.599], [6.746, 3.624, 12.184], [7.151, 4.893, 6.086], [1.87, 5.605, 8.402], [2.647, 4.184, 8.412], [4.549, 8.046, 6.424], [10.038, 4.964, 7.398], [6.95, 2.61, 9.644], [9.517, 6.915, 14.461], [6.306, 6.637, 9.757], [0.224, 9.252, 5.622], [7.562, 7.682, 9.715], [6.677, 8.81, 7.537], [5.703, 1.213, 11.543], [1.114, 0.074, 6.074], [10.056, 5.0, 5.766], [2.691, 8.866, 8.327], [0.391, 0.531, 7.443], [1.144, 4.738, 11.902], [2.597, 3.954, 11.598], [0.072, 7.45, 7.742], [1.223, 1.496, 5.293], [10.205, 5.815, 9.918], [0.359, 1.048, 12.082], [8.544, 4.627, 5.262], [2.885, 9.428, 9.846], [0.797, 4.043, 5.286], [2.543, 2.365, 12.035], [3.434, 2.932, 5.578], [6.937, 10.213, 9.839], [5.918, 7.465, 7.055], [4.088, 4.281, 7.676], [10.306, 6.548, 5.284], [2.707, 10.281, 12.668], [8.363, 1.619, 7.628], [0.286, 5.98, 8.422], [9.907, 3.289, 10.741], [2.669, 10.062, 6.128], [7.271, 5.136, 11.893], [9.507, 0.617, 8.25], [7.537, 9.067, 8.883], [5.611, 6.534, 8.348], [2.092, 7.518, 6.114], [8.942, 9.605, 8.355], [4.738, 3.371, 6.48], [8.254, 1.55, 11.756], [9.863, 1.007, 9.738], [7.131, 2.637, 8.017], [1.788, 3.089, 7.54], [8.887, 5.271, 12.1], [5.706, 2.26, 7.25], [6.842, 6.506, 6.118], [7.764, 6.578, 17.511], [4.443, 9.788, 10.126], [9.731, 1.735, 11.138], [5.426, 7.6, 12.208], [3.745, 4.713, 12.371], [6.942, 5.294, 10.321], [2.402, 8.348, 10.984], [5.101, 7.141, 10.701], [2.111, 0.332, 10.194], [1.958, 0.901, 11.728], [10.184, 4.804, 11.197], [1.808, 2.898, 5.902], [3.081, 8.616, 6.762], [0.764, 9.299, 17.318], [2.45, 10.114, 23.14], [9.449, 3.838, 19.399], [5.95, 10.112, 23.136], [5.916, 9.09, 19.209], [0.732, 7.93, 18.958], [9.492, 9.046, 19.177], [4.201, 3.714, 22.702], [0.666, 1.31, 17.584], [4.201, 2.729, 19.006], [7.762, 1.342, 17.531], [2.391, 5.033, 15.563], [4.203, 5.184, 21.311], [7.702, 5.182, 21.32], [5.935, 5.264, 17.762], [2.459, 7.671, 23.084], [2.44, 9.102, 19.185], [0.7, 5.186, 21.323], [7.7, 3.71, 22.706], [2.233, 11.238, 15.524], [5.98, 1.295, 19.426], [9.45, 7.67, 23.091], [4.188, 7.972, 18.947], [0.686, 2.696, 19.034], [4.22, 4.087, 17.422], [7.663, 9.35, 17.455], [2.425, 6.559, 19.413], [2.454, 4.862, 23.132], [7.704, 2.457, 21.12], [5.984, 10.559, 17.742], [4.209, 7.712, 21.126], [0.693, 2.46, 21.125], [0.637, 6.548, 17.475], [5.953, 6.301, 21.608], [0.698, 10.432, 21.326], [7.703, 7.71, 21.129], [5.958, 3.827, 19.23], [4.199, 10.432, 21.319], [9.448, 4.861, 23.14], [9.453, 5.241, 17.973], [2.462, 5.246, 17.693], [4.202, 8.963, 22.713], [2.445, 10.596, 17.754], [0.7, 8.965, 22.72], [9.45, 6.302, 21.616], [2.448, 1.303, 19.45], [5.952, 2.418, 23.072], [7.701, 8.962, 22.716], [4.199, 2.457, 21.12], [9.437, 1.298, 19.466], [7.703, 10.429, 21.322], [5.952, 7.668, 23.086], [9.43, 10.509, 17.749], [0.699, 3.714, 22.71], [2.442, 3.828, 19.186], [5.951, 11.546, 21.603], [0.702, 7.713, 21.134], [9.448, 10.113, 23.144], [2.449, 11.549, 21.609], [5.948, 4.86, 23.133], [7.679, 7.973, 18.985], [4.185, 6.575, 17.498], [4.2, 9.402, 17.346], [9.462, 6.556, 19.502], [2.449, 2.422, 23.077], [9.449, 11.549, 21.61], [7.713, 2.696, 19.022], [2.454, 6.302, 21.61], [0.596, 4.064, 17.466], [9.447, 2.419, 23.083], [9.493, 10.535, 15.635], [5.965, 6.565, 19.421], [0.648, 2.073, 15.123], [1.53, 8.098, 13.609], [4.058, 7.862, 13.024], [6.02, 5.25, 15.617], [4.212, 11.399, 15.048], [7.834, 1.846, 15.033], [0.709, 5.839, 14.839], [6.167, 11.181, 15.498], [4.336, 4.965, 14.406], [7.809, 6.022, 15.052], [6.115, 9.087, 12.097], [6.487, 6.396, 12.688], [10.825, 9.278, 14.827], [4.195, 1.359, 17.54], [7.778, 4.104, 17.48], [9.256, 8.37, 12.506]]}, "run_times": ["melt and quench of 2 cells with the learned potential PET-MAD, 64 runs (160 atoms): 2,447 to 7,797 s each on 4 vCPUs (AMD EPYC, Intel Xeon).", "r²SCAN relaxation, 121 runs (160 atoms): 114 to 1,939 s each on 16 vCPUs (AMD EPYC, Intel Xeon).", "HSE06 single point, 3 runs (160 atoms): 553 to 1,151 s each on 16 vCPUs (AMD EPYC, Intel Xeon)."]}